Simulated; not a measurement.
{"material": "amorphous SiO₂/largely crystalline HfO₂ with an oxide layer of 75% B and 25% Ba", "family": "dipole layers between amorphous silica and largely crystalline hafnia", "design": {"dopant": "B", "codopant": "Ba", "share": 25}, "added_cations_1e14_per_cm2": {"B": 5.44, "Ba": 1.81}, "method": "Learned potentials made this structure. NEP89 quenched the two films, and PET-MAD relaxed them, and then, with every mass set to 25 u, melted the middle of the stack at 5000 K, held it at 3200 K for 4.5 ps, cooled it to 1400 K in 9 ps and then to 100 K, and relaxed it. r²SCAN at 500 eV (PAW, Γ point, dipole correction) then relaxed it for up to 12 steps, towards 0.12 eV/Å. Atoms tagged 0 stayed where the potentials put them, and those tagged 2 moved as one body. The undoped stacks' and crystalline oxides' values were calculated beforehand in the DFT code, with the same PAW files. A threshold shift is the vacuum step of a blank, which is the same stack with a layer of HfO₂, less this stack's.", "check_against_measurements": "This method missed its check: for six elements, differences between mean shifts were 0.32 V off, where 0.25 was allowed and predicting no change gives 0.44. That supports a large change's direction, and not its size. The other quantities are unchecked. No measured shift was compared for B. No measured shift was compared for Ba.", "limits": "There is no silicon channel, gate metal or fixed charge, and the layer was put at the interface by hand. The potentials have no explicit long-range electrostatics. PET-MAD's energies favour large dipoles more than r²SCAN's do, so it probably exaggerates differences between layers. The slab's free faces can set its gap. The melt's height is fixed by an assumed volume for each oxide, which the added thickness mostly repeats.", "note": "This is one small glass. Its step scatters from glass to glass by 0.6 to 1.2 V, depending on the layer, so only the mean of many is a prediction. A state's shares are as the DFT code divides it among the atoms, and another division would give other shares.", "zero_of_the_shifts": "The blank only adds HfO₂ to HfO₂, which should shift nothing, yet its vacuum step lies 0.26 ± 0.05 V from that of the stack with no layer, for an unknown cause. So the zero of these shifts is unsure by about that much, and those from the blank were mostly more negative than the measured ones.", "threshold_shift_of_all_cells_V": {"mean": -0.662, "standard_error": 0.083, "cells": 128, "mean_from_the_stack_with_no_layer": -0.397}, "r2SCAN": {"vacuum_step_hafnia_less_silica_eV": -0.502, "slab_gap_eV": 3.92, "highest_filled_state_shares": {"O": 0.94, "Si": 0.0, "Hf": 0.05, "Ba": 0.0, "B": 0.0}, "lowest_empty_state_shares": {"O": 0.42, "Si": 0.0, "Hf": 0.57, "Ba": 0.01, "B": 0.0}, "threshold_shift_V": -1.188, "largest_force_left_eV_per_angstrom": 0.67, "dopants": {"B": {"effective_coordination_number": 2.97, "oxygen_bond_angstrom": 1.367, "share_of_its_oxygens_on_Si": 0.35, "share_of_its_oxygens_on_Hf": 0.59}, "Ba": {"effective_coordination_number": 7.07, "oxygen_bond_angstrom": 2.805, "share_of_its_oxygens_on_Si": 0.19, "share_of_its_oxygens_on_Hf": 0.81}}, "Si_O_Si_bridges": 43, "oxygens_on_one_Si": 10, "O_O_bonds": 0}, "structure_from_the_learned_potentials": {"cell_angstrom": [10.5, 10.5, 29.0], "elements": "O O O O O O O O O Si O O Si Si O Si Si Si O O O O O O O Si O O O O O Si O O O O O O O O O O Si Si Si O Si O O O Si O O O Si Si O O Si Si Si O Si O Si Si O O Si O Si Si O Hf O O O O O O O Hf Hf O O O Hf Hf O Hf O O O Hf Hf O Hf O O O Hf O O O O O O Hf O O O O Hf O O Hf O Hf Hf O O O O Hf O Hf O O O O O Hf O Hf Hf O Hf Hf O Hf O Hf O O O Ba B B O B O O O O O O Ba O O O B B B", "tags": "1001000100101011101011011101100011011110001100100000001011101111101100002221211212211121211222111111121212112122211111221221121112222212212221221111111111111111111", "positions_angstrom": [[2.938, 2.798, 10.087], [7.977, 2.748, 7.001], [0.426, 9.484, 7.584], [4.266, 2.054, 12.244], [2.584, 2.646, 5.874], [4.185, 0.449, 6.335], [9.515, 9.741, 5.397], [1.691, 5.953, 10.045], [2.039, 4.202, 7.9], [7.746, 1.691, 8.197], [1.907, 8.601, 10.681], [6.371, 1.012, 7.74], [2.714, 1.278, 9.564], [0.568, 9.525, 5.957], [3.588, 7.463, 16.617], [5.337, 5.212, 9.798], [1.203, 3.413, 13.608], [9.56, 9.828, 8.372], [6.608, 0.234, 10.484], [1.297, 8.131, 5.46], [8.724, 6.313, 10.081], [4.082, 0.475, 9.821], [8.597, 4.931, 5.76], [0.471, 9.999, 12.572], [7.735, 2.289, 9.723], [3.564, 3.309, 11.493], [0.085, 3.268, 6.372], [7.753, 8.192, 11.526], [5.888, 6.945, 12.85], [8.351, 9.051, 7.616], [9.152, 0.88, 8.201], [5.559, 10.349, 6.993], [5.397, 2.765, 14.243], [10.381, 7.288, 11.648], [2.138, 6.81, 7.636], [1.594, 0.639, 10.533], [9.578, 9.025, 9.808], [4.734, 4.362, 11.066], [2.391, 3.772, 12.523], [9.245, 4.48, 8.344], [2.243, 1.184, 8.026], [7.773, 6.522, 7.711], [9.09, 7.754, 10.718], [1.479, 7.119, 11.149], [9.147, 3.828, 6.836], [1.614, 5.299, 5.577], [6.926, 3.203, 13.732], [8.038, 7.598, 5.374], [1.598, 0.23, 5.624], [6.657, 4.666, 8.971], [1.607, 3.85, 6.382], [4.051, 5.562, 8.894], [10.165, 6.702, 6.74], [6.602, 9.758, 5.853], [7.563, 1.431, 11.102], [1.216, 6.734, 6.301], [0.014, 3.351, 16.483], [2.165, 6.8, 12.559], [5.312, 9.947, 9.816], [2.69, 1.112, 6.457], [6.208, 7.651, 11.453], [6.163, 6.281, 15.045], [9.982, 0.733, 13.02], [5.166, 8.793, 10.956], [1.77, 9.939, 11.606], [8.066, 5.465, 8.892], [6.022, 6.559, 10.312], [8.925, 0.838, 11.764], [8.619, 6.443, 6.338], [5.19, 9.317, 8.225], [2.451, 5.576, 8.648], [8.099, 9.102, 6.004], [5.448, 3.91, 21.808], [3.978, 7.411, 23.196], [2.682, 2.164, 23.571], [3.827, 5.939, 19.172], [5.125, 9.16, 23.621], [6.536, 5.56, 19.976], [9.353, 9.807, 19.565], [7.978, 3.912, 21.618], [3.935, 2.445, 19.467], [6.564, 5.66, 22.099], [1.314, 2.163, 22.096], [9.003, 5.831, 19.145], [6.194, 7.262, 17.512], [9.2, 1.794, 18.763], [1.315, 9.162, 22.093], [5.262, 7.999, 15.79], [10.376, 2.16, 23.622], [3.819, 0.326, 19.666], [4.025, 8.661, 19.527], [2.683, 9.165, 23.568], [2.682, 5.666, 23.57], [3.978, 0.41, 23.198], [7.925, 4.152, 19.483], [7.342, 9.121, 15.549], [2.541, 3.812, 19.446], [7.037, 2.393, 12.307], [1.247, 2.24, 19.939], [2.215, 3.595, 17.416], [0.776, 6.596, 13.947], [2.728, 7.412, 21.611], [1.472, 7.352, 17.634], [5.123, 5.66, 23.621], [9.378, 0.364, 14.467], [7.932, 5.663, 23.575], [6.958, 2.316, 20.053], [7.582, 0.53, 19.362], [0.198, 3.913, 21.809], [6.904, 4.798, 13.348], [0.199, 7.413, 21.808], [10.376, 9.162, 23.621], [9.229, 7.412, 23.201], [7.784, 3.614, 17.56], [5.422, 9.967, 16.495], [5.404, 7.174, 19.25], [0.236, 4.717, 13.737], [9.359, 9.362, 15.932], [3.977, 3.91, 23.199], [7.978, 0.412, 21.617], [6.941, 8.797, 19.853], [7.934, 2.164, 23.576], [7.98, 7.411, 21.617], [8.94, 2.154, 16.685], [1.442, 5.616, 20.024], [6.565, 2.162, 22.101], [1.337, 9.175, 19.981], [5.609, 0.418, 18.916], [3.037, 10.07, 12.576], [2.728, 0.412, 21.612], [5.45, 0.412, 21.809], [9.231, 0.411, 23.2], [0.199, 0.412, 21.805], [1.313, 5.664, 22.095], [2.324, 7.384, 19.439], [5.125, 2.161, 23.626], [6.566, 9.162, 22.098], [0.501, 0.474, 18.956], [5.452, 7.411, 21.808], [9.228, 3.911, 23.203], [7.934, 9.164, 23.574], [8.743, 7.874, 19.467], [2.725, 3.912, 21.614], [10.375, 5.662, 23.624], [4.263, 8.841, 14.221], [4.436, 1.907, 16.793], [1.377, 3.403, 16.355], [2.291, 7.063, 16.593], [2.47, 0.422, 18.267], [6.748, 10.062, 16.371], [10.352, 0.335, 17.003], [0.364, 2.115, 13.126], [7.945, 2.85, 14.923], [9.981, 7.829, 14.828], [4.346, 0.694, 14.183], [1.832, 6.34, 15.52], [8.486, 5.847, 16.369], [7.595, 0.455, 17.047], [1.933, 3.168, 15.08], [8.996, 8.151, 17.53], [4.653, 1.842, 13.52], [6.306, 5.983, 13.739], [3.87, 9.965, 13.648]]}, "structure_after_r2SCAN": {"cell_angstrom": [10.5, 10.5, 29.0], "elements": "O O O O O O O O O Si O O Si Si O Si Si Si O O O O O O O Si O O O O O Si O O O O O O O O O O Si Si Si O Si O O O Si O O O Si Si O O Si Si Si O Si O Si Si O O Si O Si Si O Hf O O O O O O O Hf Hf O O O Hf Hf O Hf O O O Hf Hf O Hf O O O Hf O O O O O O Hf O O O O Hf O O Hf O Hf Hf O O O O Hf O Hf O O O O O Hf O Hf Hf O Hf Hf O Hf O Hf O O O Ba B B O B O O O O O O Ba O O O B B B", "tags": "1001000100101011101011011101100011011110001100100000001011101111101100002221211212211121211222111111121212112122211111221221121112222212212221221111111111111111111", "positions_angstrom": [[2.88, 2.78, 10.038], [7.977, 2.748, 7.001], [0.426, 9.484, 7.584], [4.106, 1.954, 12.173], [2.584, 2.646, 5.874], [4.185, 0.449, 6.335], [9.515, 9.741, 5.397], [1.641, 5.925, 10.008], [2.039, 4.202, 7.9], [7.746, 1.691, 8.197], [1.834, 8.597, 10.588], [6.371, 1.012, 7.74], [2.658, 1.253, 9.566], [0.568, 9.525, 5.957], [3.673, 7.261, 16.747], [5.32, 5.166, 9.822], [1.045, 3.356, 13.484], [9.56, 9.828, 8.372], [6.514, 0.246, 10.429], [1.297, 8.131, 5.46], [8.698, 6.318, 10.083], [3.988, 0.398, 9.832], [8.597, 4.931, 5.76], [0.343, 9.972, 12.465], [7.672, 2.322, 9.688], [3.476, 3.261, 11.459], [0.085, 3.268, 6.372], [7.733, 8.191, 11.528], [5.912, 7.092, 13.016], [8.351, 9.051, 7.616], [9.152, 0.88, 8.201], [5.559, 10.349, 6.993], [5.22, 2.722, 14.135], [10.366, 7.274, 11.622], [2.138, 6.81, 7.636], [1.504, 0.637, 10.496], [9.556, 9.018, 9.8], [4.675, 4.28, 11.045], [2.29, 3.732, 12.468], [9.245, 4.48, 8.344], [2.243, 1.184, 8.026], [7.773, 6.522, 7.711], [9.068, 7.758, 10.717], [1.447, 7.116, 11.082], [9.147, 3.828, 6.836], [1.614, 5.299, 5.577], [6.727, 3.212, 13.615], [8.038, 7.598, 5.374], [1.598, 0.23, 5.624], [6.657, 4.666, 8.971], [1.607, 3.85, 6.382], [4.051, 5.562, 8.894], [10.165, 6.702, 6.74], [6.602, 9.758, 5.853], [7.454, 1.439, 11.034], [1.216, 6.734, 6.301], [-0.328, 3.204, 16.325], [2.19, 6.78, 12.447], [5.247, 9.914, 9.81], [2.69, 1.112, 6.457], [6.188, 7.648, 11.518], [6.277, 6.207, 15.107], [9.836, 0.703, 12.875], [5.144, 8.753, 10.946], [1.663, 9.915, 11.54], [8.066, 5.465, 8.892], [5.991, 6.453, 10.49], [8.814, 0.813, 11.611], [8.619, 6.443, 6.338], [5.19, 9.317, 8.225], [2.451, 5.576, 8.648], [8.099, 9.102, 6.004], [4.619, 3.961, 21.556], [3.149, 7.462, 22.943], [1.853, 2.214, 23.318], [3.059, 5.951, 19.104], [4.296, 9.211, 23.369], [5.764, 5.686, 19.685], [8.423, 9.708, 19.179], [7.148, 3.963, 21.366], [3.242, 2.474, 19.353], [5.735, 5.711, 21.847], [0.484, 2.214, 21.843], [8.308, 5.85, 18.938], [6.109, 7.5, 17.589], [8.55, 1.734, 18.64], [0.486, 9.213, 21.841], [5.204, 7.935, 15.643], [9.547, 2.211, 23.37], [3.063, 0.387, 19.468], [3.186, 8.71, 19.316], [1.854, 9.216, 23.316], [1.852, 5.717, 23.317], [3.149, 0.461, 22.946], [7.136, 4.24, 19.26], [7.039, 9.239, 15.387], [1.867, 3.856, 19.266], [6.883, 2.387, 12.213], [0.515, 2.298, 19.712], [1.827, 3.655, 17.225], [0.823, 6.579, 13.851], [1.899, 7.463, 21.359], [1.35, 7.329, 17.255], [4.294, 5.71, 23.368], [9.147, 0.303, 14.256], [7.103, 5.714, 23.322], [6.192, 2.394, 19.757], [6.794, 0.546, 19.154], [-0.631, 3.964, 21.557], [6.683, 4.804, 13.214], [-0.63, 7.464, 21.556], [9.547, 9.213, 23.369], [8.4, 7.463, 22.949], [7.336, 3.66, 17.355], [5.03, 9.84, 16.353], [4.554, 7.299, 18.948], [0.17, 4.723, 13.672], [9.09, 9.265, 15.675], [3.148, 3.96, 22.947], [7.149, 0.463, 21.364], [5.982, 8.946, 19.725], [7.105, 2.215, 23.323], [7.15, 7.462, 21.364], [8.469, 2.11, 16.587], [0.618, 5.632, 19.745], [5.736, 2.213, 21.848], [0.484, 9.166, 19.726], [4.826, 0.483, 18.634], [2.902, 9.998, 12.541], [1.898, 0.463, 21.36], [4.621, 0.463, 21.556], [8.401, 0.461, 22.947], [-0.63, 0.463, 21.552], [0.484, 5.714, 21.843], [1.494, 7.396, 19.261], [4.295, 2.212, 23.373], [5.737, 9.212, 21.846], [-0.25, 0.443, 18.826], [4.623, 7.462, 21.555], [8.399, 3.962, 22.95], [7.104, 9.215, 23.321], [7.668, 7.828, 18.943], [1.896, 3.963, 21.362], [9.546, 5.713, 23.371], [4.023, 8.692, 14.192], [4.076, 2.019, 16.719], [1.029, 3.282, 16.198], [2.353, 6.97, 16.452], [1.707, 0.477, 18.102], [6.32, 10.148, 16.18], [9.731, 0.303, 16.85], [0.189, 2.106, 12.933], [7.778, 2.888, 14.759], [9.985, 7.783, 14.657], [4.366, 0.543, 14.061], [2.085, 6.302, 15.284], [8.744, 5.627, 16.285], [6.915, 0.711, 16.82], [1.66, 2.983, 14.969], [8.746, 8.035, 17.203], [4.554, 1.729, 13.424], [6.299, 5.991, 13.777], [3.749, 9.852, 13.595]]}, "run_times": ["melt and quench of 2 cells with the learned potential PET-MAD, 64 runs (163 atoms): 2,264 to 5,945 s each on 4 vCPUs (AMD EPYC, Intel Xeon).", "r²SCAN relaxation, 128 runs (163 atoms): 100 to 1,123 s each on 16 vCPUs (AMD EPYC, Intel Xeon).", "HSE06 single point, 4 runs (163 atoms): 363 to 443 s each on 16 vCPUs (AMD EPYC)."]}